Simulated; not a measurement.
{"series": "Guests put into the same voids of amorphous Ir₄₅Ta₅₅, in which only the guest changes", "guest": "Ti", "host": "amorphous Ir₄₅Ta₅₅", "what": "One extra Ti atom, put in turn into each cell's roomiest void and the roomiest that lies 4.5 Å or more from that, and the lowest way that was found out of the place in which it comes to rest. That can be the site of a host atom, which it has pushed away. These are single hops, often uphill or with neighbours moving too, and not a path across the film.", "method": "Plane-wave PAW DFT in our DFT code, in neutral cells at the host's own lattice, with a Gaussian smearing of 0.1 eV and no vibrational terms. r²SCAN relaxed the atoms to about 0.025 eV/Å, and ran climbing-image elastic bands to 0.06, at the one k-point (¼, ¼, ¼) and without the program's default test that a top has only one unstable direction. Its energies are single points with a search for lower electronic states, on a shifted 2×2×2 mesh, with a smooth cutoff centred on 570 eV, and are extrapolated to no smearing. PBEsol and RPBE have the same structures, scaled to the host's volume in that functional, with no relaxation or search of their own, so a very low barrier can come out negative. They start from r²SCAN's state, or for a foreign guest from V to Ni afresh, with a moment on it.", "search": "The learned potential PET-MAD-S 1.6 let the guest fall, up to six times, to any lower state that it found within 2 Å or behind a barrier under 0.3 eV. It then pulled it in up to 16 directions until it rested in a well 2 Å or more away, and relaxed up to six of those paths. r²SCAN ran up to four of the lowest. From r²SCAN's start, another learned potential then made bands to up to 32 points around the guest, and r²SCAN ran up to three of the lowest. Where r²SCAN met a lower start, both searches proposed again from there, for up to six rounds in all. r²SCAN's lowest band from the last start that moves the guest 1.8 Å or more is given, with any that ends in a well preferred. In 2 of the voids a like guest's result pointed to a much lower path or site, so its path, or its whole structure with this guest in its place, was tried too, with more rounds from any lower start. ", "definitions": "The solution energy is the cell's with the guest, less the host's and that of an atom of the guest's element. Where the host relaxed to a lower state once the guest was taken out, that state is the reference (host_settled_by_eV). The barrier is the path's top over its start, and the top over the element is the sum of those two. Any settling of the glass along the path counts in its top and end. An element's reference is its crystal, relaxed in each functional: hexagonal close-packed Ti. A rate is (kT/h) exp(−barrier/kT), with that prefactor assumed, for a guest that is already at the start. It ignores the hop back, and so is no rate of diffusion. Neighbours lie within 0.45 Å of the sum of the two covalent radii. Charges and volumes are Bader's, and are null where the program warned of unstable basins at or beside the guest, and for Be, whose charges proved erratic. Moments are Hirshfeld's, and in a host that is otherwise no magnet a small one on the cell alone may be an artefact. atoms_near lists those within 3.6 Å of the guest, by their x, y and z from it in Å. band is at the one k-point, and gives each image's distance of the guest from its start in Å, and its energy in eV. Of the other bands, an unfinished one was usually stopped as too high, so its top is no saddle, and one to no well ends under 0.05 eV below its top. band's_warnings are the program's own codes. estimated_change_at_a_relaxed_volume_eV comes from the pressures and the bulk modulus, and isn't included in any value.", "lab_check": "This missed its check. In 16 scored cases in glasses of metals alone, the main method's mean barrier was on average 48% from the measured activation energy of diffusion (Hahn et al., 1987; Dörner and Mehrer, 1991; Sharma et al., 1994; Faupel et al., 2003; Rigoni et al., 2024), and too low in all, where our mark was 20%. So these single hops' barriers and rates shouldn't be taken for those of long-range diffusion. Changes between guests in one glass were off by a mean of 0.18 eV, or 65% of their measured size, and 8 of the 8 over 0.3 eV had the right sign. Ag's mean barrier in CuZr was 32% over a doubtful measurement that we had set aside beforehand. No solution energy was checked.", "known_errors": "Sites differ, so in nitrides and carbides a case's mean solution energy has a standard error of about 0.24 eV (34% of its typical size), and its mean barrier one of 0.23 eV (18%). In other hosts those are 0.16 eV (26%) and 0.18 eV (16%). A missed path leaves a barrier too high, and a missed site leaves a solution energy too high and usually its barrier too low. A settling of the glass that no run exposed counts as binding, and leaves a solution energy too low. The later rounds of the search lowered the first round's top by over 0.1 eV in 161 of 791 voids. In 5% of hops the motion across the top is chiefly the host's, so the barrier of the guest's own step may differ. In 15 cases, a search twice as hard from another seed moved 90 solution energies by a mean of 0.24 eV (31% of their mean size): 22 down and 14 up by over 0.1 eV, and at worst by 2.0. It moved 88 barriers by a mean of 0.29 eV (22% of their mean size): 22 down and 24 up by over 0.1 eV, and at worst by 2.5. It moved those 15 cases' mean barriers by a mean of 0.16 eV (12% of their mean size). Going from the one k-point to the mesh moved 1309 barriers of voids and vacancies by a mean of 0.05 eV (5% of their mean size), and a 3×3×3 mesh then moved 16 voids' barriers by a mean of 0.02 eV (1% of their mean size). VASP's r²SCAN, on the same structures, differed from 23 barriers by a mean of 0.005 eV (0.5% of their mean size). The test of a top's order left 13 voids' barriers unchanged, 12 of them in metallic glasses. Three more, in trial cells of nitrides, gave no comparison, as the repeat found a lower start. No larger cell was tried.", "the_host": {"cells": "3 periodic cells with no surface, chosen from four or five for a low energy and no strong Bragg peak, though so small a cell can be partly ordered or demixed. Learned potentials quenched them from the melt (NEP89, under 1 GPa, at about 40 and 100 K/ps; PET-MAD-S 1.6 at about 70 K/ps). The learned PET-MAD-S 1.6 annealed each briefly and kept whichever of 630 or more local disturbances, swaps of unlike atoms among them, lowered it, and r²SCAN relaxed it to about zero stress. Such a glass can still settle further, and a deposited film can be more porous, less pure or crystalline.", "atoms_in_a_cell": {"Ir": 45, "Ta": 55}, "in_r²SCAN_without_spin": {"density_g_cm3": 18.39, "one_cell's_rough_bulk_modulus_GPa": 260, "states_at_the_Fermi_level_per_eV_and_atom": 0.63, "mean_Bader_charges_e": {"Ir": -1.43, "Ta": 1.17}}}, "over_the_voids": {"solution_energy_eV": {"count": 6, "mean": {"r²SCAN": -0.15, "PBEsol": -0.3}, "r²SCAN's_range": [-0.66, 0.59], "r²SCAN's_standard_error": 0.19, "methods'_agreement_beyond_0.05_eV": {"on_each_member's_sign": {"agree": 5, "disagree": 0, "too_close_to_tell": 1}, "on_each_pair's_order": {"agree": 14, "disagree": 0, "too_close_to_tell": 1}}}, "barrier_eV": {"count": 6, "mean": {"r²SCAN": 1.16, "PBEsol": 1.06, "RPBE": 1.05}, "r²SCAN's_range": [1.94], "r²SCAN's_standard_error": 0.21, "methods'_agreement_beyond_0.05_eV": {"on_each_member's_sign": {"agree": 6, "disagree": 0}, "on_each_pair's_order": {"agree": 12, "disagree": 1, "too_close_to_tell": 2}}}, "top_over_the_element_eV": {"count": 6, "mean": {"r²SCAN": 1.01, "PBEsol": 0.76, "RPBE": 0.93}, "r²SCAN's_range": [2.02], "r²SCAN's_standard_error": 0.31, "methods'_agreement_beyond_0.05_eV": {"on_each_member's_sign": {"agree": 5, "disagree": 1}, "on_each_pair's_order": {"agree": 14, "disagree": 1}}}}, "voids": [{"cell": 1, "took_the_site_of_a_host_atom": "Ir", "solution_energy_eV": {"r²SCAN": 0.59, "PBEsol": 0.48, "RPBE": 0.61}, "barrier_eV": {"r²SCAN": 1.42, "PBEsol": 1.17, "RPBE": 1.27}, "top_over_the_element_eV": {"r²SCAN": 2.02, "PBEsol": 1.65, "RPBE": 1.88}, "end_over_start_eV": {"r²SCAN": -0.08, "PBEsol": -0.17, "RPBE": -0.07}, "log10_of_the_hop's_rate_per_s": {"100 °C": {"r²SCAN": -6.3, "PBEsol": -2.9, "RPBE": -4.3, "spread": 3.4}, "400 °C": {"r²SCAN": 2.5, "PBEsol": 4.4, "RPBE": 3.6, "spread": 1.9}}, "in_r²SCAN": {"start's_distance_from_the_void_Å": 1.3, "at_the_start": {"neighbours": {"Ir": {"count": 2, "shortest_Å": 2.44, "mean_Å": 2.83}, "Ta": {"count": 10, "shortest_Å": 2.52, "mean_Å": 2.99}}, "charge_e": 0.98, "volume_Å³": 11.2, "moment_μB": 0.0, "atoms_near": "Ir -0.61 1.73 -1.61; Ta -0.02 -0.05 2.52; Ta -0.61 -1.77 -1.93; Ta 1.81 0.11 -2.21; Ta 2.64 0.57 0.99; Ta -2.09 -2.10 0.59; Ta 0.62 -3.02 0.43; Ta -1.19 2.76 0.90; Ta -2.68 -0.04 -1.65; Ta 1.54 2.78 -0.31; Ir 2.64 -1.74 -0.63; Ta -3.08 0.58 1.15; Ir 2.14 -1.80 2.24"}, "host_atoms_displaced_over_1_Å_at_the_start": {"Ir": 1}, "rise_in_the_cell's_pressure_on_insertion_GPa": 2.21, "estimated_change_at_a_relaxed_volume_eV": {"solution_energy": -0.1, "barrier": 0.02}, "at_the_top": {"neighbours": {"Ir": {"count": 3, "shortest_Å": 2.41, "mean_Å": 2.6}, "Ta": {"count": 7, "shortest_Å": 2.6, "mean_Å": 2.87}}, "charge_e": 0.99, "volume_Å³": 10.4, "moment_μB": 0.0, "atoms_near": "Ir 1.47 -1.77 -0.72; Ir -1.74 1.41 -0.90; Ta 0.48 0.44 -2.52; Ta -1.41 0.38 2.21; Ta 1.76 0.94 1.89; Ta -0.67 -2.77 0.51; Ta 0.43 2.87 -0.03; Ta -1.82 -1.47 -1.78; Ir 0.84 -1.57 2.37; Ta 3.21 0.37 -0.95"}, "moving_most_across_the_top": "the guest", "at_the_end": {"neighbours": {"Ir": {"count": 5, "shortest_Å": 2.73, "mean_Å": 2.89}, "Ta": {"count": 8, "shortest_Å": 2.69, "mean_Å": 3.08}}, "charge_e": 1.26, "volume_Å³": 10.7, "moment_μB": 0.6, "cell's_moment_μB": 1.0, "moment's_size_in_each_method_μB": {"r²SCAN": 0.6, "PBEsol": 0.0, "RPBE": 0.0}}, "jump_Å": 2.59, "neighbours_left_behind": 6, "other_atoms_that_moved_over_1_Å": ["Ta 2.4", "Ir 1.8"], "band": [[0.0, 0.0], [0.2, 0.12], [0.6, 0.62], [0.9, 1.2], [1.4, 1.37], [1.8, 1.19], [2.0, 0.99], [2.4, 0.63], [2.6, 0.21], [2.6, -0.05]], "other_bands'_tops_eV": ["1.37", "3.14 (unfinished)", "3.89 (unfinished)"], "moved_with_spin": false, "rise_in_the_cell's_pressure_from_start_to_top_GPa": -0.29}}, {"cell": 1, "solution_energy_eV": {"r²SCAN": 0.2, "PBEsol": -0.05, "RPBE": 0.24}, "barrier_eV": {"r²SCAN": 1.25, "PBEsol": 1.29, "RPBE": 1.16}, "top_over_the_element_eV": {"r²SCAN": 1.45, "PBEsol": 1.25, "RPBE": 1.39}, "end_over_start_eV": {"r²SCAN": 0.93, "PBEsol": 1.02, "RPBE": 0.9}, "log10_of_the_hop's_rate_per_s": {"100 °C": {"r²SCAN": -4.0, "PBEsol": -4.6, "RPBE": -2.7, "spread": 1.9}, "400 °C": {"r²SCAN": 3.8, "PBEsol": 3.5, "RPBE": 4.5, "spread": 1.0}}, "in_r²SCAN": {"start's_distance_from_the_void_Å": 0.8, "at_the_start": {"neighbours": {"Ir": {"count": 5, "shortest_Å": 2.64, "mean_Å": 2.78}, "Ta": {"count": 8, "shortest_Å": 2.49, "mean_Å": 2.98}}, "charge_e": 1.02, "volume_Å³": 9.9, "moment_μB": 0.0, "atoms_near": "Ta 1.80 0.52 -1.64; Ta -2.07 -0.72 1.18; Ir -0.50 2.36 -1.07; Ir 0.57 -1.94 -1.73; Ta -1.54 -0.08 -2.23; Ir 1.44 2.18 0.74; Ta 0.66 -0.01 2.64; Ir -1.06 1.86 1.77; Ta 0.39 -2.65 1.07; Ir -1.80 -2.42 -0.72; Ta 3.14 0.40 0.94; Ta -2.96 2.04 -0.17"}, "host_atoms_displaced_over_1_Å_at_the_start": {}, "rise_in_the_cell's_pressure_on_insertion_GPa": 1.65, "estimated_change_at_a_relaxed_volume_eV": {"solution_energy": -0.06, "barrier": -0.04}, "at_the_top": {"neighbours": {"Ir": {"count": 4, "shortest_Å": 2.84, "mean_Å": 3.07}, "Ta": {"count": 7, "shortest_Å": 2.46, "mean_Å": 2.79}}, "charge_e": 0.91, "volume_Å³": 11.0, "moment_μB": 0.0, "atoms_near": "Ta -0.71 -2.35 0.10; Ta -0.29 1.18 2.22; Ta 2.39 1.14 0.18; Ta 0.86 1.14 -2.29; Ta -2.76 0.11 0.30; Ir -0.27 -1.34 -2.49; Ta 2.11 -1.46 -1.29; Ir 0.57 2.84 0.04; Ir -1.77 -1.26 2.30; Ir -1.96 2.58 1.00; Ir 0.70 -2.20 2.70; Ta -2.15 0.62 -2.78; Ir -2.74 -1.70 -1.58; Ir -1.40 2.83 -1.72"}, "moving_most_across_the_top": "the guest", "at_the_end": {"neighbours": {"Ir": {"count": 5, "shortest_Å": 2.82, "mean_Å": 3.02}, "Ta": {"count": 7, "shortest_Å": 2.35, "mean_Å": 2.74}}, "charge_e": 0.82, "volume_Å³": 10.7, "moment_μB": 0.0}, "jump_Å": 2.13, "neighbours_left_behind": 5, "other_atoms_that_moved_over_1_Å": [], "band": [[0.0, 0.0], [0.3, 0.12], [0.5, 0.52], [0.9, 1.04], [1.3, 1.3], [1.8, 1.06], [2.1, 0.93]], "other_bands'_tops_eV": ["1.91", "1.91", "1.91", "1.94", "1.94", "2.24 (unfinished)"], "moved_with_spin": false, "rise_in_the_cell's_pressure_from_start_to_top_GPa": 0.53}}, {"cell": 2, "solution_energy_eV": {"r²SCAN": -0.66, "PBEsol": -0.83, "RPBE": -0.64}, "barrier_eV": {"r²SCAN": 1.08, "PBEsol": 1.21, "RPBE": 1.04}, "top_over_the_element_eV": {"r²SCAN": 0.42, "PBEsol": 0.38, "RPBE": 0.4}, "end_over_start_eV": {"r²SCAN": 0.7, "PBEsol": 0.85, "RPBE": 0.66}, "log10_of_the_hop's_rate_per_s": {"100 °C": {"r²SCAN": -1.7, "PBEsol": -3.4, "RPBE": -1.1, "spread": 2.3}, "400 °C": {"r²SCAN": 5.1, "PBEsol": 4.1, "RPBE": 5.4, "spread": 1.3}}, "in_r²SCAN": {"start's_distance_from_the_void_Å": 0.3, "at_the_start": {"neighbours": {"Ir": {"count": 5, "shortest_Å": 2.45, "mean_Å": 2.6}, "Ta": {"count": 6, "shortest_Å": 2.65, "mean_Å": 2.89}}, "charge_e": 1.29, "volume_Å³": 9.4, "moment_μB": 0.0, "atoms_near": "Ir 1.34 2.06 0.06; Ir 2.42 -0.48 0.64; Ir -0.30 -1.21 2.25; Ta -0.43 -0.78 -2.49; Ir -1.66 -2.09 -0.13; Ir -2.54 0.33 -1.02; Ta -2.30 0.38 1.48; Ta -0.98 2.55 -1.00; Ta 0.92 -2.78 0.55; Ta 2.24 0.29 -1.94; Ta 0.89 1.07 2.75"}, "host_atoms_displaced_over_1_Å_at_the_start": {}, "rise_in_the_cell's_pressure_on_insertion_GPa": 1.92, "estimated_change_at_a_relaxed_volume_eV": {"solution_energy": -0.06, "barrier": -0.06}, "at_the_top": {"neighbours": {"Ir": {"count": 6, "shortest_Å": 2.49, "mean_Å": 2.77}, "Ta": {"count": 6, "shortest_Å": 2.55, "mean_Å": 3.06}}, "charge_e": 1.17, "volume_Å³": 9.9, "moment_μB": 0.0, "atoms_near": "Ir 1.88 0.91 1.35; Ir -2.40 -0.77 0.41; Ta 0.76 -1.79 1.65; Ta -1.25 1.05 -2.01; Ir -1.00 -2.01 -1.40; Ir 1.17 -0.96 -2.37; Ta 1.75 1.72 -1.39; Ir -0.87 -0.04 2.79; Ta 2.83 -1.05 -0.29; Ir 0.44 3.11 0.39"}, "moving_most_across_the_top": "Ta, 2.6 Å from the guest", "at_the_end": {"neighbours": {"Ir": {"count": 5, "shortest_Å": 2.53, "mean_Å": 2.63}, "Ta": {"count": 6, "shortest_Å": 2.63, "mean_Å": 2.97}}, "charge_e": 1.26, "volume_Å³": 9.7, "moment_μB": 0.0}, "jump_Å": 1.97, "neighbours_left_behind": 5, "other_atoms_that_moved_over_1_Å": ["Ta 1.3"], "band": [[0.0, 0.0], [0.0, 0.03], [0.1, -0.03], [0.1, -0.03], [0.2, 0.04], [0.7, 0.4], [1.2, 0.78], [1.6, 1.04], [1.8, 0.75], [2.0, 0.63]], "band's_warnings": ["neb_end_point"], "other_bands'_tops_eV": ["2.46", "2.62", "2.45 (to no well)", "2.70 (unfinished)", "3.06 (unfinished)", "3.12 (unfinished)"], "moved_with_spin": false, "rise_in_the_cell's_pressure_from_start_to_top_GPa": 0.75}}, {"cell": 2, "took_the_site_of_a_host_atom": "Ir", "solution_energy_eV": {"r²SCAN": -0.41, "PBEsol": -0.65}, "barrier_eV": {"r²SCAN": 1.94, "PBEsol": 1.97, "RPBE": 1.91}, "top_over_the_element_eV": {"r²SCAN": 1.53, "PBEsol": 1.32, "RPBE": 1.45}, "end_over_start_eV": {"r²SCAN": -0.01, "PBEsol": 0.04, "RPBE": 0.03}, "log10_of_the_hop's_rate_per_s": {"100 °C": {"r²SCAN": -13.3, "PBEsol": -13.8, "RPBE": -12.9, "spread": 0.9}, "400 °C": {"r²SCAN": -1.4, "PBEsol": -1.6, "RPBE": -1.1, "spread": 0.5}}, "in_r²SCAN": {"start's_distance_from_the_void_Å": 2.4, "at_the_start": {"neighbours": {"Ir": {"count": 4, "shortest_Å": 2.48, "mean_Å": 2.88}, "Ta": {"count": 8, "shortest_Å": 2.66, "mean_Å": 2.9}}, "charge_e": 1.19, "volume_Å³": 10.1, "moment_μB": 0.0, "atoms_near": "Ir -0.80 0.00 -2.35; Ta -1.67 -0.45 2.02; Ir 0.41 -2.61 0.42; Ta 1.35 -1.55 -1.80; Ta 0.48 1.61 2.21; Ta 1.05 2.52 -0.66; Ta 1.28 -1.24 2.36; Ta -1.79 2.31 0.55; Ir -3.07 0.28 -0.26; Ta 2.94 0.57 0.86; Ta -2.08 -2.36 -0.47; Ir 2.11 0.85 -2.34"}, "host_atoms_displaced_over_1_Å_at_the_start": {"Ir": 2}, "rise_in_the_cell's_pressure_on_insertion_GPa": 1.99, "estimated_change_at_a_relaxed_volume_eV": {"solution_energy": -0.06, "barrier": -0.04}, "at_the_top": {"neighbours": {"Ir": {"count": 3, "shortest_Å": 2.36, "mean_Å": 2.56}, "Ta": {"count": 9, "shortest_Å": 2.56, "mean_Å": 3.07}}, "charge_e": 1.21, "volume_Å³": 10.2, "moment_μB": 0.0, "atoms_near": "Ir 0.60 -1.46 -1.76; Ir -2.27 -0.57 0.72; Ta -1.02 1.61 1.72; Ta 2.18 1.66 0.05; Ir -0.42 2.74 -0.71; Ta 2.35 -1.75 0.08; Ta -0.48 -1.61 2.61; Ta 0.96 1.22 -2.75; Ta -1.89 1.30 -2.20; Ta 1.45 0.64 2.84; Ta -2.11 -1.67 -1.86; Ta -1.07 -3.26 0.32; Ir 3.16 0.02 -1.69"}, "moving_most_across_the_top": "Ta, 2.9 Å from the guest", "at_the_end": {"neighbours": {"Ir": {"count": 4, "shortest_Å": 2.68, "mean_Å": 2.83}, "Ta": {"count": 9, "shortest_Å": 2.67, "mean_Å": 3.01}}, "charge_e": 1.29, "volume_Å³": 10.4, "moment_μB": 0.0}, "jump_Å": 2.22, "neighbours_left_behind": 5, "other_atoms_that_moved_over_1_Å": ["Ir 2.5", "Ta 2.4"], "band": [[0.0, 0.0], [0.2, 0.13], [0.7, 0.77], [1.2, 1.68], [1.5, 1.96], [1.6, 1.82], [1.6, 1.84], [1.7, 1.8], [1.9, 1.09], [2.1, 0.43], [2.2, -0.03]], "other_bands'_tops_eV": ["2.29 (unfinished)", "3.86 (unfinished)", "4.02 (unfinished)", "4.16 (unfinished)"], "moved_with_spin": false, "rise_in_the_cell's_pressure_from_start_to_top_GPa": 0.46}}, {"cell": 3, "solution_energy_eV": {"r²SCAN": -0.14, "PBEsol": -0.31}, "barrier_eV": {"r²SCAN": 0.63, "PBEsol": 0.49, "RPBE": 0.51}, "top_over_the_element_eV": {"r²SCAN": 0.49, "PBEsol": 0.18, "RPBE": 0.4}, "end_over_start_eV": {"r²SCAN": 0.32, "PBEsol": 0.17, "RPBE": 0.27}, "log10_of_the_hop's_rate_per_s": {"100 °C": {"r²SCAN": 4.4, "PBEsol": 6.3, "RPBE": 5.9, "spread": 1.9}, "400 °C": {"r²SCAN": 8.5, "PBEsol": 9.5, "RPBE": 9.3, "spread": 1.0}}, "in_r²SCAN": {"start's_distance_from_the_void_Å": 2.1, "at_the_start": {"neighbours": {"Ir": {"count": 5, "shortest_Å": 2.45, "mean_Å": 2.76}, "Ta": {"count": 7, "shortest_Å": 2.72, "mean_Å": 3.0}}, "charge_e": 1.32, "volume_Å³": 9.8, "moment_μB": 0.0, "atoms_near": "Ir 0.42 2.32 -0.66; Ir 1.53 -0.97 1.71; Ta -2.64 -0.19 0.63; Ir -1.00 -2.44 0.90; Ta 1.39 -1.89 -1.54; Ta 2.77 0.46 -0.61; Ir -1.53 2.17 1.24; Ta -1.74 -1.64 -1.76; Ta -2.02 1.68 -1.52; Ta 1.84 1.67 1.88; Ir -0.54 0.27 -3.06; Ta -0.79 -0.99 3.26"}, "host_atoms_displaced_over_1_Å_at_the_start": {"Ir": 2}, "rise_in_the_cell's_pressure_on_insertion_GPa": 1.73, "estimated_change_at_a_relaxed_volume_eV": {"solution_energy": -0.06, "barrier": -0.03}, "at_the_top": {"neighbours": {"Ir": {"count": 6, "shortest_Å": 2.35, "mean_Å": 2.76}, "Ta": {"count": 7, "shortest_Å": 2.78, "mean_Å": 3.08}}, "charge_e": 1.32, "volume_Å³": 9.6, "moment_μB": 0.0, "atoms_near": "Ir 0.20 1.13 -2.05; Ir 1.79 -1.53 0.54; Ir -1.77 1.87 -0.25; Ta -0.89 -1.63 2.07; Ta -2.43 -0.75 -1.24; Ir 0.94 0.13 2.68; Ta 2.60 1.15 0.82; Ta -1.04 1.72 2.25; Ir -0.90 -2.89 -0.49; Ta 0.84 -2.10 -2.36; Ir -2.90 0.08 1.51; Ta 0.63 3.25 -0.10; Ta 2.76 -0.20 -1.91"}, "moving_most_across_the_top": "Ta, 3.3 Å from the guest", "at_the_end": {"neighbours": {"Ir": {"count": 5, "shortest_Å": 2.37, "mean_Å": 2.58}, "Ta": {"count": 6, "shortest_Å": 2.69, "mean_Å": 2.89}}, "charge_e": 1.24, "volume_Å³": 9.1, "moment_μB": 0.0}, "jump_Å": 2.7, "neighbours_left_behind": 6, "other_atoms_that_moved_over_1_Å": ["Ir 1.3", "Ir 1.2"], "band": [[0.0, 0.0], [0.1, 0.2], [0.2, 0.36], [0.6, 0.4], [1.4, 0.59], [1.6, 0.67], [1.7, 0.53], [1.7, 0.42], [1.7, 0.4], [2.2, 0.53], [2.7, 0.36]], "other_bands'_tops_eV": ["0.67", "1.70 (unfinished)", "3.73 (unfinished)"], "moved_with_spin": false, "rise_in_the_cell's_pressure_from_start_to_top_GPa": 0.42}}, {"cell": 3, "barrier_eV": {"PBEsol": 0.24, "RPBE": 0.43}, "end_over_start_eV": {"PBEsol": -0.78, "RPBE": -0.3}, "log10_of_the_hop's_rate_per_s": {"100 °C": {"r²SCAN": 4.5, "PBEsol": 9.6, "RPBE": 7.1, "spread": 5.1}, "400 °C": {"r²SCAN": 8.5, "PBEsol": 11.3, "RPBE": 9.9, "spread": 2.8}}, "in_r²SCAN": {"start's_distance_from_the_void_Å": 0.9, "at_the_start": {"neighbours": {"Ir": {"count": 6, "shortest_Å": 2.4, "mean_Å": 2.81}, "Ta": {"count": 7, "shortest_Å": 2.8, "mean_Å": 3.11}}, "charge_e": 1.42, "volume_Å³": 9.5, "moment_μB": 0.0, "atoms_near": "Ir -1.25 -2.05 -0.13; Ir -1.30 1.65 1.30; Ir 2.29 0.10 -1.28; Ir 1.01 -1.94 1.72; Ta 1.41 -2.26 -0.85; Ta 1.07 2.61 0.09; Ta -1.60 2.10 -1.18; Ta 2.77 0.26 1.41; Ir 0.51 1.85 -2.58; Ta 0.43 0.72 3.19; Ta -3.29 -0.35 0.03; Ir -1.71 -0.45 -2.85; Ta 0.84 -0.55 -3.38"}, "host_atoms_displaced_over_1_Å_at_the_start": {"Ir": 2, "Ta": 1}, "rise_in_the_cell's_pressure_on_insertion_GPa": 2.58, "estimated_change_at_a_relaxed_volume_eV": {"solution_energy": -0.13, "barrier": 0.08}, "at_the_top": {"neighbours": {"Ir": {"count": 5, "shortest_Å": 2.43, "mean_Å": 2.69}, "Ta": {"count": 7, "shortest_Å": 2.87, "mean_Å": 3.17}}, "charge_e": 1.36, "volume_Å³": 9.8, "moment_μB": 0.0, "atoms_near": "Ir -1.61 -1.52 -0.99; Ir -1.89 1.25 1.01; Ir 1.68 -0.16 -1.90; Ir 0.53 -1.96 1.56; Ta 2.40 0.22 1.57; Ta 0.37 2.86 -0.38; Ta 0.99 -2.57 -1.33; Ta -2.16 1.66 -1.55; Ta -0.20 0.30 3.28; Ta -2.24 -1.97 1.62; Ir 2.91 1.77 -0.56; Ta -0.46 -0.55 -3.42; Ir -0.02 1.98 -3.00"}, "moving_most_across_the_top": "the guest", "at_the_end": {"neighbours": {"Ir": {"count": 6, "shortest_Å": 2.45, "mean_Å": 2.88}, "Ta": {"count": 9, "shortest_Å": 2.81, "mean_Å": 3.24}}, "charge_e": 1.41, "volume_Å³": 9.9, "moment_μB": 0.0}, "jump_Å": 2.13, "neighbours_left_behind": 5, "other_atoms_that_moved_over_1_Å": ["Ta 1.3", "Ir 1.2", "Ir 1.2", "Ir 1.2", "Ir 1.1", "Ir 1.1", "Ir 1.1", "Ta 1.0", "Ta 1.0"], "band": [[0.0, 0.0], [0.4, 0.46], [0.5, 0.42], [0.4, 0.42], [0.4, 0.56], [0.6, 0.42], [0.8], [1.3, 0.46], [1.4, 0.72], [2.1, 0.15], [2.1, 0.01]], "other_bands'_tops_eV": ["1.54 (unfinished)", "1.83 (unfinished)", "1.85 (unfinished)", "2.20 (unfinished)", "2.43 (unfinished)"], "proposed_paths_that_gave_no_band": 1, "moved_with_spin": false, "rise_in_the_cell's_pressure_from_start_to_top_GPa": -0.93}}], "run_times": ["a search for paths on the learned potential PET-MAD-S 1.6 (101 atoms): 3,674 s on 16 vCPUs (AMD EPYC).", "r²SCAN relaxations and elastic bands in our DFT code, for a guest in a void, 15 runs (101 atoms): 37 to 214 s each on one H100.", "searches for saddles and their ends with a learned potential, and not DFT, 6 runs (101 atoms): 15 to 76 s each on one shared H100.", "searches for lower electronic states, and single points in r²SCAN, PBEsol and RPBE, in our DFT code, 7 runs (100 to 101 atoms): 60 to 221 s each on one H100.", "a search for paths on the learned potential PET-MAD-S 1.6 (101 atoms): 1,943 s on 4 vCPUs (AMD EPYC).", "r²SCAN relaxation of an element's crystal in our DFT code (2 atoms): 26 s on 8 vCPUs (AMD EPYC).", "PBEsol relaxation of an element's crystal in our DFT code (2 atoms): 22 s on 8 vCPUs (AMD EPYC).", "RPBE relaxation of an element's crystal in our DFT code (2 atoms): 21 s on 8 vCPUs (AMD EPYC).", "searches for lower electronic states, and single points in r²SCAN, PBEsol and RPBE, in our DFT code, 2 runs (100 atoms): 58 to 59 s each on one H200."]}